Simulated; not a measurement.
{"material": "amorphous Si₃₇Se₆₃", "family": "selector and phase-change alloys", "design": {"base": "Se", "second": "Si", "second_percent": 37, "third": null, "third_percent": 0, "fourth": null, "fourth_percent": 0}, "nominal_atomic_percent": {"Se": 63.0, "Si": 37.0}, "method": "One cell of this glass, which learned potentials quenched from the melt and DFT then relaxed. One cell's values scatter about the glass's. The melts were cooled under a load, which was chosen to bring six trial glasses near their measured densities. So fast a quench leaves more disorder than a real glass has, and the composition may really crystallise or unmix. VASP then calculated the cells in r²SCAN+rVV10 at one k-point, without spin. A cell counts as relaxed if no force is over 0.15 eV/Å. A learned potential proposes how the ions follow a strain or a field, and directions in which it slides are pinned. That can leave one cell's modulus a fifth too high. The moduli are Voigt's averages, an upper bound. Neighbours are counted within 0.4 Å of the sum of their covalent radii but not across four-membered rings, and their means are over the atoms. The mean bond length averages each kind of bond's median. The formation energy is from the elements' crystals and molecules, whose runs had their own cutoff and k-meshes, with no correction. The electrons' responses are plain r²SCAN's. The spectrum is of independent electrons on a finer mesh, with the empty bands raised by HSE06's shift. Tauc's line is fitted where α is 100,000 to 400,000 per cm. The index is at 1550 nm, from that spectrum alone. The index leaves out the defects' absorption, below the Tauc gap or under 0.25 eV in r²SCAN. A nearly gapless cell's index can be a fifth from the others'.", "check_against_measurements": {"summary": "Against measurements on chalcogenide films and glasses, this method's mean error, and its root-mean-square error in a change, were: density 3% low and 4% (32 cases, and 1 with no value); Young's modulus 14% low and 20% (32 cases); index 7% high and 11% (18 cases); dielectric constant κ 4% high and 24% (8 cases, and 2 with no value); Tauc gap 22% low and 29% (27 cases). Over amorphous materials of all sorts, they were 1% high and 2% for 50 bond lengths, and 1% high and 13% for 53 coordination numbers. Between like materials the Tauc gap did no better than predicting no change. There were too few cases to judge dielectric constant κ. No formation energy or thermal conductivity was compared.", "properties": {"density": {"bar": "met", "least_change_taken_as_resolved": "10%"}, "Young's modulus": {"bar": "missed, with an error in a change of 20%, against a bar of 13% and 44% for predicting no change", "least_change_taken_as_resolved": "22%"}, "refractive index": {"bar": "missed, with an error in a change of 11%, against a bar of 3.5% and 22% for predicting no change", "least_change_taken_as_resolved": "13%"}, "mean bond length": {"bar": "missed, with an error in a change of 2.7% among films, against a bar of 2% and 22% for predicting no change", "least_change_taken_as_resolved": "4%"}, "mean coordination number": {"bar": "missed, with an error in a change of 13% (15% among films), against a bar of 10% and 69% for predicting no change", "least_change_taken_as_resolved": "17%"}}, "failed": {"Tauc gap, between like materials": "an error in a change of 29%, against a bar of 9% and 24% for predicting no change"}}, "atoms_in_the_cell": {"Se": 63, "Si": 37}, "density_g_per_cm3": 3.285, "youngs_modulus_gpa": 15.801, "mean_coordination": 2.74, "mean_bond_length_angstrom": 2.297, "formation_energy_ev_per_atom": -0.35, "static_dielectric_constant": 6.199, "refractive_index": 2.198, "tauc_gap_ev": 2.416, "bulk_modulus_gpa": 10.108, "shear_modulus_gpa": 6.374, "electronic_dielectric_constant": 4.836, "hse06_gap_between_levels_at_gamma_ev": 1.002, "failures": [], "structure_from_the_learned_potential": {"cubic_cell_side_angstrom": 14.51, "positions_angstrom": {"Se": [[3.078, 7.562, 13.678], [13.208, 10.383, 9.398], [0.891, 1.201, 4.254], [8.412, 9.63, 0.692], [5.847, 9.364, 4.978], [8.689, 1.388, 7.238], [8.031, 7.363, 6.904], [8.267, 1.857, 13.453], [6.222, 8.568, 12.396], [7.188, 1.617, 2.2], [8.773, 11.576, 12.359], [11.538, 8.091, 6.942], [13.524, 5.717, 9.246], [12.467, 12.784, 12.774], [9.232, 4.121, 5.417], [5.076, 9.91, 1.378], [3.766, 14.122, 10.509], [3.755, 14.459, 1.874], [0.614, 1.135, 8.886], [11.218, 7.284, 1.2], [3.641, 3.055, 8.584], [1.608, 13.685, 13.914], [3.2, 6.82, 3.355], [5.412, 9.313, 8.877], [9.27, 9.703, 4.218], [10.884, 14.246, 4.548], [9.679, 7.961, 11.892], [5.752, 11.574, 8.251], [0.032, 8.0, 1.483], [13.8, 4.771, 0.839], [12.5, 10.479, 4.052], [0.988, 6.006, 6.191], [4.266, 2.355, 4.355], [7.317, 6.495, 3.19], [4.783, 2.66, 12.228], [2.472, 11.832, 3.537], [9.548, 12.936, 1.642], [0.297, 10.363, 13.205], [10.538, 1.799, 1.521], [14.313, 12.681, 6.572], [1.547, 4.227, 11.739], [7.02, 5.363, 13.762], [13.93, 7.093, 12.535], [3.552, 14.144, 7.04], [13.726, 1.644, 13.43], [6.407, 13.097, 0.209], [10.789, 4.703, 12.89], [14.289, 13.833, 10.207], [4.63, 6.246, 6.799], [7.755, 0.038, 10.441], [1.999, 7.516, 9.672], [3.816, 11.24, 12.659], [7.913, 3.944, 10.356], [6.488, 13.347, 4.062], [2.764, 9.269, 6.351], [2.166, 11.053, 9.139], [12.725, 5.146, 4.261], [4.863, 5.808, 10.688], [12.277, 2.409, 6.839], [10.797, 1.802, 10.474], [13.29, 13.588, 1.78], [2.127, 3.129, 1.182], [11.038, 13.504, 8.135]], "Si": [[11.639, 1.653, 3.511], [11.567, 5.109, 0.503], [9.563, 0.431, 9.124], [4.579, 9.388, 13.706], [5.884, 8.172, 6.913], [1.859, 8.572, 2.677], [11.253, 8.702, 4.752], [0.366, 7.171, 8.082], [8.673, 1.988, 11.247], [14.4, 2.577, 0.865], [13.546, 9.092, 7.51], [13.793, 13.927, 14.049], [1.532, 9.993, 4.551], [2.879, 10.479, 1.701], [5.398, 0.696, 3.271], [0.129, 12.061, 8.774], [7.744, 8.121, 4.768], [11.373, 3.45, 5.006], [9.861, 3.99, 1.59], [7.521, 13.859, 2.048], [2.892, 7.126, 5.61], [11.183, 6.693, 3.452], [3.582, 3.915, 10.733], [10.757, 0.665, 6.597], [13.764, 1.139, 2.649], [2.886, 0.9, 8.848], [8.302, 11.808, 0.047], [0.905, 8.28, 13.855], [0.614, 6.128, 10.837], [14.094, 10.554, 5.704], [8.853, 4.031, 13.972], [2.627, 1.673, 2.862], [6.236, 4.391, 11.839], [8.39, 9.347, 12.906], [2.064, 11.473, 14.113], [9.256, 5.326, 3.474], [3.76, 12.635, 8.746]]}}, "structure_relaxed_by_dft": {"cubic_cell_side_angstrom": 14.487, "positions_angstrom": {"Se": [[3.073, 7.734, 13.536], [13.206, 10.055, 9.364], [0.734, 0.89, 3.968], [8.391, 9.57, 0.851], [5.744, 9.281, 5.0], [8.897, 1.305, 7.209], [7.906, 7.239, 6.951], [8.119, 1.829, 13.455], [6.342, 8.735, 12.376], [7.208, 1.624, 2.527], [9.043, 11.683, 12.681], [11.44, 7.946, 6.873], [13.464, 5.647, 9.257], [12.865, 13.217, 11.908], [9.335, 4.053, 5.343], [5.086, 9.941, 1.396], [3.989, 14.094, 10.463], [3.83, 14.484, 1.787], [0.52, 0.917, 9.514], [11.14, 7.293, 1.093], [3.2, 3.064, 8.643], [1.76, 13.86, 13.77], [3.132, 6.872, 3.275], [5.326, 9.275, 8.857], [9.147, 9.666, 4.373], [11.158, 14.204, 4.628], [9.813, 8.064, 11.977], [5.703, 11.506, 8.151], [0.0, 8.117, 1.389], [13.72, 4.857, 0.679], [12.406, 10.393, 4.018], [0.957, 5.841, 6.102], [4.021, 2.263, 4.436], [7.258, 6.42, 3.221], [4.623, 2.657, 12.213], [2.447, 11.86, 3.559], [9.497, 12.79, 2.111], [0.375, 10.562, 13.149], [10.33, 1.77, 1.579], [14.325, 12.489, 6.649], [1.499, 4.455, 11.912], [6.924, 5.355, 13.676], [13.861, 7.353, 12.405], [3.197, 14.122, 7.091], [13.822, 1.876, 13.193], [6.526, 13.133, 0.403], [10.665, 4.671, 12.793], [0.351, 13.227, 10.578], [4.505, 6.159, 6.758], [7.911, 14.413, 10.396], [1.982, 7.436, 9.517], [3.951, 11.405, 12.683], [7.745, 3.817, 10.278], [6.295, 13.304, 4.273], [2.632, 9.2, 6.321], [2.275, 10.919, 9.268], [12.758, 5.209, 4.11], [4.788, 5.797, 10.621], [12.448, 2.555, 6.801], [10.775, 1.948, 10.574], [13.06, 13.609, 1.242], [2.087, 3.167, 1.206], [11.386, 13.636, 8.288]], "Si": [[11.64, 1.639, 3.436], [11.462, 5.107, 0.408], [9.733, 0.487, 9.16], [4.669, 9.492, 13.673], [5.775, 8.071, 6.916], [1.829, 8.655, 2.6], [11.131, 8.612, 4.69], [0.331, 7.001, 7.977], [8.603, 1.943, 11.261], [14.369, 2.691, 0.762], [13.475, 8.854, 7.378], [13.996, 14.181, 13.74], [1.486, 9.993, 4.496], [2.897, 10.552, 1.691], [5.311, 0.696, 3.388], [0.182, 11.636, 8.724], [7.647, 8.032, 4.818], [11.503, 3.465, 4.913], [9.784, 3.996, 1.54], [7.493, 13.825, 2.348], [2.807, 7.063, 5.54], [11.127, 6.667, 3.328], [3.425, 3.969, 10.784], [11.03, 0.729, 6.651], [13.631, 1.106, 2.353], [2.776, 0.855, 9.001], [8.379, 11.782, 0.347], [0.905, 8.428, 13.765], [0.556, 6.223, 10.818], [14.004, 10.395, 5.645], [8.75, 4.007, 13.914], [2.553, 1.586, 2.789], [6.131, 4.353, 11.786], [8.549, 9.414, 13.028], [2.175, 11.599, 14.091], [9.232, 5.3, 3.431], [3.755, 12.601, 8.708]]}}, "run_times": ["melt and quench on a learned NEP in LAMMPS, and an anneal on PET-MAD-S 1.6, 6 runs (100 atoms): 943 to 1,145 s each on 4 vCPUs (AMD EPYC).", "r²SCAN+rVV10 relaxation in VASP, 6 runs (100 atoms): 850 to 2,747 s each on 16 vCPUs (AMD EPYC, Intel Xeon).", "r²SCAN response to a field in VASP, 4 runs (100 atoms): 1,363 to 1,829 s each on 16 vCPUs (AMD EPYC, Intel Xeon).", "r²SCAN+rVV10 force constants in VASP, 4 runs (100 atoms): 411 to 628 s each on 16 vCPUs (AMD EPYC).", "r²SCAN+rVV10 elastic constants in VASP, 6 runs (100 atoms): 786 to 1,444 s each on 16 vCPUs (AMD EPYC, Intel Xeon).", "HSE06 levels in VASP, 4 runs (100 atoms): 146 to 192 s each on 16 vCPUs (AMD EPYC, Intel Xeon).", "r²SCAN optical spectrum in VASP, 4 runs (100 atoms): 382 to 732 s each on 16 vCPUs (AMD EPYC, Intel Xeon)."]}